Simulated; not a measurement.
{"formula": "Na2AgPSe4", "space_group": "I-4", "property": "electric field gradients and quadrupole couplings", "method": {"name": "r²SCAN+rVV10", "program": "dft", "known_error": "In our tests on 74 crystals, 83 quadrupole couplings of various elements lay typically 10% from the measured ones, and within 25% four times in five, though small ones can be far off."}, "notes": ["The gradients are for atoms at rest. Vzz is the tensor's principal value of largest size. A coupling is the size of eQVzz/h, for the isotope's tabulated quadrupole moment Q (Stone, IAEA, INDC(NDS)-0833, 2021). A site's number counts its element's sites in the structure's order.", "The remaining notes are on the crystal's structure and ground state.", "r²SCAN+rVV10 puts Cu's and Ag's filled d levels too high, so such a compound's gap is typically 0.6 to 1.1 eV too narrow, and can close."], "structure": {"cell": {"a": 7.344, "c": 7.401}, "sites": [["Na", "2a", 0, 0, 0], ["Na", "2c", 0, 0.5, 0.25], ["Ag", "2b", 0, 0, 0.5], ["P", "2d", 0, 0.5, 0.75], ["Se", "8g", 0.1652, 0.3117, 0.5822]], "relaxed_in": "r²SCAN+rVV10", "starting_structure": "a calculated one from the Alexandria database"}, "values": {"sites": {"Na1": {"Vzz_1e21_V_per_m2": 1.39, "asymmetry": 0.0, "Vzz_axis": "along c", "isotope": "23Na", "quadrupole_coupling_size_MHz": 3.5, "highest_NQR_line_MHz": 1.75}, "Na2": {"Vzz_1e21_V_per_m2": -0.69, "asymmetry": 0.0, "Vzz_axis": "along c", "isotope": "23Na", "quadrupole_coupling_size_MHz": 1.72, "highest_NQR_line_MHz": 0.862}, "Ag": {"Vzz_1e21_V_per_m2": 12.9, "asymmetry": 0.0}, "P": {"Vzz_1e21_V_per_m2": 0.44, "asymmetry": 0.0}, "Se": {"Vzz_1e21_V_per_m2": 46.6, "asymmetry": 0.21}}}, "ground_state": {"method": "r²SCAN+rVV10", "program": "dft", "energy_above_hull_meV_per_atom": 35, "magnetic_order": "none"}, "run_times": {"this_property": ["r²SCAN+rVV10 single point with electric field gradients (8 atoms, 192 k-points): 31 s on 4 vCPUs (Intel Xeon)."]}}